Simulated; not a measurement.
{"formula": "La6P2NS3", "space_group": "C2/m", "property": "orbital make-up of the electronic states", "method": {"name": "r²SCAN+rVV10, with Löwdin's projections of the states", "program": "our DFT code", "known_error": "In our tests on 61 crystals, our DFT code and VASP agreed within 0.05 eV on a centre and 1 point on a share nine times in ten, but another choice of orbitals often changes a share by 10 to 60% of itself, and typically moves a centre by 0.1 eV, or by 0.3 for an early metal's d and 0.7 for a metal's p."}, "notes": ["Our DFT code projects the states on free atoms' orbitals, made orthogonal by Löwdin's method, and our own script averages over energy, so counts and shares are approximate.", "A shell's centre is the mean energy of the middle 80% of its filled states, over all its element's atoms, and its marks are the means around their 10% and 90% points. Its count includes its share of the bonds, so a formally empty shell has one too.", "What a shell has below the lowest energy that is counted, as in the 2s bands of N, O and F, is left out, so its count can be short.", "Energies are from the Fermi level, and states are counted down to −12 eV. A shell may have gaps between its marks, so its centre is a mean and needn't be a level. Weight in a distant band can pull a mark far out, and the centre too.", "Densities of states are of both spins, and are converged to about 5%, except beside narrow peaks and in dips. Those at the Fermi level are averaged over about 0.1 eV, so beside a steep edge they take in its tail.", "The rest of the states lies in shells that aren't named, such as most elements' outer s, or in no orbital, as between the atoms. Most metals' empty p shells aren't projected on, so their neighbours' counts and shares take in part of that weight.", "The d shell of La is wide enough to take in part of the neighbours' states, so its weight in the filled states and at the Fermi level can be too high.", "The f shell of La is empty in the free atom, so its count is mixed in from other states, and its weight in the filled states and at the Fermi level depends much on the projection."], "structure": {"cell": {"a": 18.045, "b": 4.104, "c": 8.327, "beta": 103.96}, "sites": [["La", "4i", 0.1531, 0, 0.0779], ["La", "4i", 0.1668, 0, 0.5818], ["La", "4i", 0.4995, 0, 0.2196], ["P", "4i", 0.3354, 0, 0.669], ["N", "2a", 0, 0, 0], ["S", "2c", 0, 0, 0.5], ["S", "4i", 0.3305, 0, 0.1643]], "relaxed_in": "r²SCAN+rVV10", "starting_structure": "a calculated one from the Alexandria database"}, "values": {"filled_shells": {"La 5d": {"electrons_per_atom": 1.8, "centre_eV": -2.88, "lower_mark_eV": -5.9, "upper_mark_eV": -0.4}, "La 4f": {"electrons_per_atom": 0.2, "centre_eV": -2.47, "lower_mark_eV": -4.6, "upper_mark_eV": -0.3}, "P 3p": {"electrons_per_atom": 3.7, "centre_eV": -2.51, "lower_mark_eV": -3.4, "upper_mark_eV": -2.2}, "N 2p": {"electrons_per_atom": 4.0, "centre_eV": -2.64, "lower_mark_eV": -3.2, "upper_mark_eV": -2.4}, "S 3p": {"electrons_per_atom": 4.6, "centre_eV": -4.26, "lower_mark_eV": -4.8, "upper_mark_eV": -3.1}}, "states_at_the_fermi_level_per_eV_per_atom": 0.36, "mean_states_per_eV_per_atom_in_ranges_from_the_fermi_level": {"−1.5 to 0 eV": 0.17, "−0.3 to 0 eV": 0.34, "0 to 0.3 eV": 0.33, "0 to 1.5 eV": 0.58}, "shares_at_the_fermi_level_percent": {"La 5d": 76, "La 4f": 12, "S 3p": 4, "P 3p": 3, "N 2p": 1, "the rest": 4}, "states_at_the_fermi_level_per_eV_per_atom_of_its_element": {"La 5d": 0.55, "La 4f": 0.086, "P 3p": 0.074, "N 2p": 0.042, "S 3p": 0.058}}, "ground_state": {"method": "r²SCAN+rVV10", "program": "our DFT code", "energy_above_hull_meV_per_atom": 48, "magnetic_order": "none"}, "notes_on_the_results": {"notes": ["Within 1.5 eV of the Fermi level the density of states, per eV and atom and averaged over about 0.1 eV, is highest (1.02) at the upper end of that range. Unaveraged, it is under 0.002, as in a gap or a very light band, from about −1.77 to −1.27 eV."]}, "run_times": {"this_property": ["Our DFT code, r²SCAN+rVV10 single point with density of states (12 atoms, 405 k-points, 2,312-point k-mesh for the density of states): 90 s on 16 vCPUs (AMD EPYC)."]}}